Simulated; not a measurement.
{"material": "amorphous Ge₂₈Sn₁₄Se₅₈", "family": "selector and phase-change alloys", "design": {"base": "Se", "second": "Sn", "second_percent": 14, "third": "Ge", "third_percent": 28, "fourth": null, "fourth_percent": 0}, "nominal_atomic_percent": {"Ge": 28.0, "Se": 58.0, "Sn": 14.0}, "method": "One cell of this glass, which learned potentials quenched from the melt and DFT then relaxed. One cell's values scatter about the glass's. The melts were cooled under a load, which was chosen to bring six trial glasses near their measured densities. So fast a quench leaves more disorder than a real glass has, and the composition may really crystallise or unmix. VASP then calculated the cells in r²SCAN+rVV10 at one k-point, without spin. A cell counts as relaxed if no force is over 0.15 eV/Å. A learned potential proposes how the ions follow a strain or a field, and directions in which it slides are pinned. That can leave one cell's modulus a fifth too high. The moduli are Voigt's averages, an upper bound. Neighbours are counted within 0.4 Å of the sum of their covalent radii but not across four-membered rings, and their means are over the atoms. The mean bond length averages each kind of bond's median. The formation energy is from the elements' crystals and molecules, whose runs had their own cutoff and k-meshes, with no correction. The electrons' responses are plain r²SCAN's. The spectrum is of independent electrons on a finer mesh, with the empty bands raised by HSE06's shift. Tauc's line is fitted where α is 100,000 to 400,000 per cm. The index is at 1550 nm, from that spectrum alone. The index leaves out the defects' absorption, below the Tauc gap or under 0.25 eV in r²SCAN. A nearly gapless cell's index can be a fifth from the others'.", "check_against_measurements": {"summary": "Against measurements on chalcogenide films and glasses, this method's mean error, and its root-mean-square error in a change, were: density 3% low and 4% (32 cases, and 1 with no value); Young's modulus 14% low and 20% (32 cases); index 7% high and 11% (18 cases); dielectric constant κ 4% high and 24% (8 cases, and 2 with no value); Tauc gap 22% low and 29% (27 cases). Over amorphous materials of all sorts, they were 1% high and 2% for 50 bond lengths, and 1% high and 13% for 53 coordination numbers. Between like materials the Tauc gap did no better than predicting no change. There were too few cases to judge dielectric constant κ. No formation energy or thermal conductivity was compared.", "properties": {"density": {"bar": "met", "least_change_taken_as_resolved": "10%"}, "Young's modulus": {"bar": "missed, with an error in a change of 20%, against a bar of 13% and 44% for predicting no change", "least_change_taken_as_resolved": "22%"}, "refractive index": {"bar": "missed, with an error in a change of 11%, against a bar of 3.5% and 22% for predicting no change", "least_change_taken_as_resolved": "13%"}, "mean bond length": {"bar": "missed, with an error in a change of 2.7% among films, against a bar of 2% and 22% for predicting no change", "least_change_taken_as_resolved": "4%"}, "mean coordination number": {"bar": "missed, with an error in a change of 13% (15% among films), against a bar of 10% and 69% for predicting no change", "least_change_taken_as_resolved": "17%"}}, "failed": {"Tauc gap, between like materials": "an error in a change of 29%, against a bar of 9% and 24% for predicting no change"}}, "atoms_in_the_cell": {"Ge": 28, "Se": 58, "Sn": 14}, "density_g_per_cm3": 4.818, "youngs_modulus_gpa": 21.932, "mean_coordination": 2.7, "mean_bond_length_angstrom": 2.499, "formation_energy_ev_per_atom": -0.245, "static_dielectric_constant": 21.189, "refractive_index": 3.001, "tauc_gap_ev": 1.139, "bulk_modulus_gpa": 18.677, "shear_modulus_gpa": 8.408, "electronic_dielectric_constant": 8.608, "hse06_gap_between_levels_at_gamma_ev": 1.421, "failures": [], "structure_from_the_learned_potential": {"cubic_cell_side_angstrom": 14.043, "positions_angstrom": {"Ge": [[6.736, 2.895, 8.629], [1.359, 8.819, 2.902], [8.488, 12.594, 2.666], [13.148, 5.959, 3.592], [0.838, 9.688, 9.526], [8.378, 8.715, 3.464], [12.506, 0.387, 5.988], [12.257, 2.348, 12.676], [6.472, 8.561, 6.301], [10.397, 8.245, 8.045], [7.291, 3.623, 5.098], [11.155, 5.183, 9.94], [11.735, 5.611, 13.636], [9.358, 13.135, 13.159], [3.853, 7.8, 0.751], [3.185, 13.718, 10.641], [11.893, 11.5, 8.615], [6.597, 6.383, 13.274], [6.208, 11.846, 5.293], [10.876, 3.377, 4.42], [4.772, 4.085, 1.663], [1.043, 13.289, 13.214], [8.747, 5.289, 10.477], [6.059, 7.634, 9.932], [0.267, 2.864, 4.27], [4.604, 0.817, 6.683], [1.166, 5.708, 1.607], [3.395, 3.011, 9.318]], "Se": [[12.796, 13.741, 8.291], [0.755, 0.422, 11.171], [2.547, 1.463, 7.739], [10.332, 3.706, 13.479], [4.937, 6.353, 11.575], [10.742, 5.742, 4.604], [14.037, 11.2, 13.477], [9.965, 13.934, 1.314], [13.941, 4.664, 13.779], [4.324, 1.847, 0.667], [8.459, 3.422, 7.137], [9.192, 10.784, 13.404], [11.522, 2.475, 6.534], [6.314, 12.602, 1.724], [11.505, 13.018, 4.514], [12.134, 9.901, 6.899], [0.321, 0.405, 1.095], [7.735, 6.503, 8.674], [6.152, 9.843, 3.895], [4.342, 8.055, 8.372], [0.256, 7.491, 8.868], [1.887, 11.121, 2.921], [9.634, 11.851, 9.172], [9.018, 8.326, 5.878], [1.433, 4.045, 10.135], [6.853, 4.318, 0.374], [12.138, 6.76, 11.492], [6.298, 0.54, 8.326], [12.124, 3.007, 10.141], [12.436, 2.783, 2.77], [1.74, 10.608, 7.522], [5.324, 2.197, 4.787], [13.051, 10.832, 10.534], [2.537, 9.452, 11.178], [8.723, 6.787, 12.342], [4.027, 12.86, 5.518], [6.592, 5.783, 4.606], [8.796, 2.698, 3.469], [4.323, 1.909, 11.21], [2.05, 3.028, 2.776], [6.697, 10.925, 7.389], [11.418, 5.983, 7.749], [0.275, 4.823, 5.544], [9.837, 10.618, 2.978], [11.206, 13.987, 11.923], [3.314, 5.336, 0.13], [6.813, 9.779, 10.577], [6.399, 8.13, 0.815], [0.643, 8.114, 0.744], [7.894, 13.504, 4.821], [7.778, 3.103, 10.778], [3.42, 13.003, 13.135], [0.665, 0.687, 5.121], [13.751, 8.31, 4.538], [7.248, 13.838, 12.321], [11.194, 7.267, 1.113], [3.44, 7.656, 3.233], [4.946, 4.408, 8.244]], "Sn": [[6.441, 11.071, 13.326], [13.418, 11.969, 2.108], [1.956, 2.695, 12.527], [2.538, 10.299, 13.878], [10.284, 0.873, 9.468], [9.018, 6.016, 2.348], [6.984, 1.11, 0.731], [3.934, 4.768, 4.359], [1.815, 7.909, 6.601], [2.81, 0.437, 2.486], [4.226, 10.716, 9.038], [1.116, 6.597, 11.438], [9.561, 9.56, 10.785], [9.777, 11.249, 5.901]]}}, "structure_relaxed_by_dft": {"cubic_cell_side_angstrom": 14.182, "positions_angstrom": {"Ge": [[6.638, 2.869, 8.607], [1.413, 8.86, 2.929], [8.551, 12.523, 2.664], [13.482, 6.006, 3.699], [0.886, 9.923, 9.679], [8.871, 8.517, 3.536], [12.587, 0.464, 6.105], [12.401, 2.39, 12.774], [6.582, 8.679, 6.211], [10.606, 8.325, 8.104], [7.61, 3.572, 5.014], [11.212, 5.201, 9.983], [11.86, 5.674, 13.721], [9.469, 13.413, 13.32], [3.939, 7.841, 0.708], [3.036, 14.125, 10.467], [11.942, 11.614, 8.691], [6.652, 6.277, 13.348], [5.648, 11.998, 4.811], [11.179, 3.44, 4.487], [4.856, 4.052, 1.573], [1.014, 13.388, 13.488], [8.771, 5.283, 10.444], [6.077, 7.614, 9.986], [0.443, 2.872, 4.424], [4.125, 1.496, 6.635], [1.229, 5.707, 1.669], [3.287, 3.131, 9.649]], "Se": [[12.815, 13.869, 8.41], [0.721, 0.431, 11.475], [2.115, 1.402, 8.55], [10.467, 3.746, 13.554], [4.978, 6.302, 11.651], [11.006, 5.805, 4.576], [14.143, 11.256, 13.668], [10.051, 13.993, 1.387], [14.04, 4.712, 13.999], [4.404, 1.719, 0.833], [8.501, 3.304, 7.215], [9.153, 11.068, 13.288], [11.724, 2.619, 6.658], [6.407, 12.463, 1.587], [11.666, 13.223, 4.579], [12.231, 10.068, 6.94], [0.2, 0.285, 1.25], [7.75, 6.517, 8.672], [6.694, 9.423, 3.774], [4.327, 8.152, 8.508], [0.302, 7.704, 9.0], [1.809, 11.186, 2.98], [9.648, 11.921, 9.177], [9.177, 8.547, 6.045], [1.478, 4.267, 10.676], [6.938, 4.179, 0.286], [12.229, 6.746, 11.545], [5.913, 0.678, 8.272], [12.253, 3.044, 10.194], [12.784, 2.797, 2.893], [1.755, 10.874, 7.668], [5.781, 2.237, 4.421], [13.132, 10.984, 10.637], [2.525, 9.663, 11.37], [8.763, 6.705, 12.368], [3.767, 13.484, 5.583], [6.987, 5.764, 4.553], [9.212, 2.62, 3.515], [4.319, 2.013, 11.482], [2.282, 2.815, 2.996], [6.469, 11.107, 7.037], [11.562, 6.027, 7.806], [0.417, 4.888, 5.632], [10.065, 10.662, 2.968], [11.331, 0.006, 12.06], [3.335, 5.267, 0.048], [6.826, 9.742, 10.7], [6.471, 7.916, 0.834], [0.618, 8.03, 0.84], [7.803, 13.503, 4.677], [7.773, 3.128, 10.745], [3.356, 13.022, 13.561], [0.682, 0.767, 5.47], [13.974, 8.343, 4.617], [7.402, 0.173, 12.604], [11.216, 7.419, 0.908], [3.544, 7.843, 3.203], [4.817, 4.421, 8.347]], "Sn": [[6.446, 11.744, 13.115], [13.451, 12.001, 2.163], [2.083, 2.727, 12.971], [2.536, 10.459, 14.106], [10.37, 0.989, 9.593], [9.285, 5.979, 2.313], [7.002, 1.061, 1.133], [4.384, 4.628, 4.3], [1.878, 8.236, 6.771], [2.866, 0.163, 2.699], [4.521, 10.855, 9.012], [1.137, 6.881, 11.616], [9.548, 9.645, 10.765], [9.722, 11.47, 5.854]]}}, "run_times": ["melt and quench on a learned NEP in LAMMPS, and an anneal on PET-MAD-S 1.6, 6 runs (100 atoms): 1,103 to 1,132 s each on 4 vCPUs (AMD EPYC).", "r²SCAN+rVV10 relaxation in VASP, 6 runs (100 atoms): 731 to 1,751 s each on 16 vCPUs (AMD EPYC, Intel Xeon).", "r²SCAN response to a field in VASP, 4 runs (100 atoms): 1,028 to 2,477 s each on 16 vCPUs (AMD EPYC, Intel Xeon).", "r²SCAN+rVV10 force constants in VASP, 4 runs (100 atoms): 454 to 508 s each on 16 vCPUs (AMD EPYC, Intel Xeon).", "r²SCAN+rVV10 elastic constants in VASP, 6 runs (100 atoms): 816 to 1,451 s each on 16 vCPUs (AMD EPYC, Intel Xeon).", "HSE06 levels in VASP, 4 runs (100 atoms): 205 to 284 s each on 16 vCPUs (AMD EPYC, Intel Xeon).", "r²SCAN optical spectrum in VASP, 4 runs (100 atoms): 375 to 715 s each on 16 vCPUs (AMD EPYC, Intel Xeon)."]}